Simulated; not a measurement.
{"formula": "Ti6CoIn2", "space_group": "P-62m", "property": "electric field gradients and quadrupole couplings", "method": {"name": "r²SCAN", "program": "dft", "known_error": "In our tests on 74 crystals, none a known magnet or with a U, 83 quadrupole couplings lay typically 10% from the measured ones, but small ones can be far off, and in four salts with nearly degenerate d orbitals Fe's Mössbauer splittings were mostly 1.6 to 3 times too large."}, "notes": ["The gradients are for atoms at rest. Vzz is the tensor's principal value of largest size. A coupling is the size of eQVzz/h, for the isotope's tabulated quadrupole moment Q (Stone, IAEA, INDC(NDS)-0833, 2021). A site's number counts its element's sites in the structure's order.", "Spin–orbit coupling is left out, which can move the gradients at and beside In. In our tests it moved some heavy elements' by next to nothing, and Bi's in Bi₂Se₃ by over half.", "The remaining notes are on the crystal's structure and ground state.", "r²SCAN puts the magnetic metals Cr, Fe and Co too low in energy beside many of their compounds, so one that has been made can seem unstable, most of all where that element is among its competing phases.", "r²SCAN can give a metal moments that are too large, or that the real one lacks, and can choose the wrong order."], "caution": "Some of these results are doubtful; see the notes after them.", "values": {"sites": {"Ti1": {"Vzz_1e21_V_per_m2": -4.47, "asymmetry": 0.96, "isotope": "49Ti", "quadrupole_coupling_size_MHz": 26.7, "highest_NQR_line_MHz": 5.15}, "Ti2": {"Vzz_1e21_V_per_m2": -0.9, "asymmetry": 0.5, "isotope": "49Ti", "quadrupole_coupling_size_MHz": 5.4, "highest_NQR_line_MHz": 1.13}, "Co": {"Vzz_1e21_V_per_m2": 9.83, "asymmetry": 0.03, "isotope": "59Co", "quadrupole_coupling_size_MHz": 99.8, "highest_NQR_line_MHz": 21.4}, "In": {"Vzz_1e21_V_per_m2": 15.8, "asymmetry": 0.02, "Vzz_axis": "along c (towards a neighbouring In)", "isotope": "115In", "quadrupole_coupling_size_MHz": 296, "highest_NQR_line_MHz": 49.3}}}, "structure": {"cell": {"a": 7.627, "c": 3.15}, "sites": [["Ti", "3f", 0.3749, 0, 0], ["Ti", "3g", 0.7602, 0, 0.5], ["Co", "1a", 0, 0, 0], ["In", "2d", "1/3", "2/3", 0.5]], "relaxed_in": "r²SCAN", "starting_structure": "a calculated one from the Alexandria database"}, "ground_state": {"method": "r²SCAN", "program": "dft", "energy_above_hull_meV_per_atom": 57, "magnetic_order": "antiferromagnetic"}, "notes_on_the_results": {"notes": ["By Löwdin's projections, In's p orbital along the axis of Vzz holds 0.77 electrons, and the two across it 1.04 each on average. These counts move charge from anions to cations, so they compare only between sites with like neighbours, and to about 0.03 electron. In our tests such counts followed large changes of a gradient, but not always those of about 10%.", "At Ti1, Ti2 and Co, a coarser mesh of k-points may change the gradient by up to a quarter, or by 0.04 × 10²¹ V/m² where it is small.", "The gradients are those of the magnetic state, whose order, uneven filling of the orbitals or slight distortion can give a site a gradient or an asymmetry that the structure's symmetry forbids. Where it makes a site's atoms differ, the largest is given. Vzz runs from −4.47 to −4.15 at Ti1. An NQR line leaves out the hyperfine field of that order, which would split it.", "Where the asymmetry is near 1, Vzz's sign and axis say little.", "The remaining notes are on the crystal's structure and ground state.", "In its magnetic order, a distortion strains the crystal by up to 0.2%, which is averaged out in the structure that is given."]}, "run_times": {"this_property": ["r²SCAN single point with electric field gradients, 2 runs (18 atoms, spin-polarised): 4.3 min (300 k-points) and 7.9 min (600 k-points) on 16 vCPUs (AMD EPYC).", "r²SCAN single point (18 atoms, 300 k-points, spin-polarised): 4.3 min on 16 vCPUs (AMD EPYC).", "Together these used 4.4 vCPU-hours."]}}